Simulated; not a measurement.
{"formula": "NpHBr2", "space_group": "P6_3/mmc", "property": "relaxed structure and formation energy", "method": {"name": "r²SCAN+rVV10", "program": "dft", "known_error": "On compounds of Pa to Cm in our tests, with or without rVV10, it missed over 50 measured formation enthalpies by 0.07 to 0.08 eV per atom and 147 volumes by 2.2% on average."}, "notes": ["A learned potential took the relaxation's first steps, and DFT finished it. No distortion of lower symmetry was looked for, except any that an order of spins or orbitals brings, so the crystal may be unstable against one.", "In our tests the cohesive energies of Th to Cm missed by up to 1 eV per atom.", "The formation energy leaves out zero-point energy, which matters with so much hydrogen.", "The formation energy is relative to α-Np, H₂ molecules and solid Br₂.", "A partly filled 5f shell has several states in r²SCAN, and a calculation can end in one that is up to 0.1 eV per atom above the lowest, with another gap and another ranking of the magnetic orders.", "The moments on neptunium are the spins alone, without the orbital moment, which opposes the spin and is usually as large or larger. The real moments on neptunium, and their order, may be quite different, or they may vanish.", "Neptunium has no stable isotope, so this crystal is radioactive.", "r²SCAN+rVV10 can choose the wrong magnetic order, or give one to a crystal that really has none."], "caution": "Some of these results are doubtful; see the notes after them.", "structure": {"cell": {"a": 3.959, "c": 14.022}, "sites": [["Np", "2b", 0, 0, 0.25], ["H", "2c", "1/3", "2/3", 0.25], ["Br", "4f", "1/3", "2/3", 0.6108]], "relaxed_in": "r²SCAN+rVV10", "before_relaxation": {"source": "a calculated one from the Open Quantum Materials Database", "space_group": "P6_3/mmc", "cell": {"a": 3.864, "c": 14.838}, "sites": [["Np", "2b", 0, 0, 0.25], ["H", "2c", "1/3", "2/3", 0.25], ["Br", "4f", "1/3", "2/3", 0.6177]]}}, "values": {"formation_energy_eV_per_atom": -1.554, "cohesive_energy_eV_per_atom": 4.11, "band_gap_eV": 1.71, "gap_is_direct": true, "least_direct_gap_eV": 1.71, "density_g_per_cm3": 6.94, "volume_Å3_per_atom": 23.79, "magnetic_order": "antiferromagnetic", "kind_of_order_is_decided_in_this_method": true, "net_moment_μB_per_formula_unit": 0.0, "dimensions_of_bonding": 2, "is_polar": false, "nearest_neighbours_Å": {"Np–H": 2.29, "Np–Br": 3.01}, "neighbours": {"Np": "3 H at 2.29 Å and 6 Br at 3.01 Å", "H": "3 Np at 2.29 Å", "Br": "3 Np at 3.01 Å"}, "shortest_distances_of_other_pairs_Å": {"Np–Np": 3.96}}, "notes_on_the_results": {"notes": ["Through its 3 H and 6 Br, Np shares faces with 6 Np.", "The strongest bonds, judged by their lengths, form layers, and the shortest contact between those is Br–Br at 3.86 Å.", "No energy above the hull was calculated in this method.", "An order of the f orbitals shifts atoms by up to 0.09 Å, which is averaged out in the structure that is given.", "Its gap is called direct or indirect in the zone of the magnetic cell, which is twice as large as the crystal's primitive cell and folds its bands. r²SCAN puts the filled 5f levels of neptunium too high and the empty ones too low, so the real gap may be much wider than r²SCAN's, as it was by 1.5 to 2 eV in our tests of three dioxides. Spin–orbit coupling, which is left out, splits the 5f bands of neptunium, and may change the band gap markedly.", "The gap can differ in other magnetic orders that lie close in energy.", "The f electrons can settle in several states here, and a plain start needn't reach the lowest. So after a first relaxation and search of the magnetic orders, the DFT code searched for it, on coarse settings and with no symmetry imposed. The r²SCAN+rVV10 structure and order were then found again, starting from that search's orbitals, which have less symmetry than the structure that is given, as the final ones may. A lower state may still exist, as in a larger cell. Each search of the orbitals was also tried with a negligible U, of 10⁻⁶ eV, which can change where it ends. The crystal isn't compared with competing phases, since their orbitals weren't searched in that way. The ground state wasn't run with spin–orbit coupling."]}, "run_times": {"relaxation_and_ground_state": ["The learned potential PET-OMat, first guess at the structure, which DFT may not use (8 atoms): 10 s on 4 vCPUs (AMD EPYC).", "r²SCAN+rVV10 single point, 27 runs (spin-polarised): from 17 s (8 atoms, 192 k-points, light settings) to 32 min (16 atoms, 24 k-points) on 4 vCPUs, summing to 2.9 h.", "r²SCAN+rVV10 single point, 18 runs (spin-polarised, light settings): from 14 s (16 atoms, 162 k-points) to 21 min (32 atoms, 16 k-points) on 16 vCPUs, summing to 73 min.", "r²SCAN+rVV10 relaxation, 5 runs (spin-polarised): from 62 s (8 atoms, 300 k-points, 2 steps) to 6.0 min (16 atoms, 96 k-points, 4 steps) on 4 vCPUs, summing to 13 min.", "r²SCAN+rVV10 relaxation, 9 runs (spin-polarised): from 26 s (8 atoms, 120 k-points, 2 steps) to 30 min (32 atoms, 48 k-points, 4 steps) on 16 vCPUs, summing to 85 min.", "r²SCAN+rVV10 search for the lowest filling of the orbitals, 6 runs (16 atoms, 8 k-points, spin-polarised, light settings): 60 s to 5.1 min each on 4 vCPUs (Intel Xeon), summing to 13 min.", "r²SCAN+rVV10 relaxation, with its SCF unconverged (16 atoms, 24 k-points, spin-polarised): 13 min on 4 vCPUs (Intel Xeon).", "r²SCAN+rVV10 single point with band energies (16 atoms, 96 k-points, bands at 94 k-points, spin-polarised): 7.5 min on 16 vCPUs (Intel Xeon).", "r²SCAN+rVV10 single point with band energies (16 atoms, 96 k-points, bands at 29 k-points, spin-polarised): 26 min on 4 vCPUs (Intel Xeon).", "Together these used 60 vCPU-hours."]}}